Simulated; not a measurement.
{"formula": "Y2SnSi2", "space_group": "P4/mbm", "property": "Mössbauer parameters", "of": {"nucleus": "119Sn"}, "method": {"name": "r²SCAN", "program": "dft", "known_error": "In our tests its isomer shifts missed 27 measured ones by 0.12 mm/s on average, and its splittings were typically a quarter off, and too large for tin(II)."}, "notes": ["The parameters are for atoms at rest. Velocities are for the γ ray of 23.87 keV. The splitting has the sign of eQVzz, for the excited level's tabulated quadrupole moment Q of −132 mb (Stone, IAEA, INDC(NDS)-0833, 2021).", "The isomer shift is against CaSnO₃ or SnO₂, from the density at the nucleus by a straight line that is fitted to the measured shifts of 27 sites. How well it ranks similar crystals hasn't been tested.", "Spin–orbit coupling is left out, which can move the gradients at and beside Sn. In our tests it moved some heavy elements' by next to nothing, and Bi's in Bi₂Se₃ by over half."], "structure": {"cell": {"a": 7.298, "c": 4.184}, "sites": [["Y", "4g", 0.18, 0.68, 0], ["Sn", "2b", 0, 0, 0.5], ["Si", "4h", 0.3856, 0.8856, 0.5]], "relaxed_in": "r²SCAN", "starting_structure": "a calculated one from the Alexandria database"}, "values": {"sites": {"Sn": {"isomer_shift_mm_per_s": 2.33, "quadrupole_splitting_mm_per_s": 1.53, "Vzz_1e21_V_per_m2": -18.4, "asymmetry": 0, "Vzz_axis": "along c"}}}, "ground_state": {"method": "r²SCAN", "program": "dft", "energy_above_hull_meV_per_atom": 50, "magnetic_order": "none"}, "notes_on_the_results": {"notes": ["By Löwdin's projections, Sn's valence shell holds 1.47 s and 2.66 p electrons, of which the p orbital along the axis of Vzz holds 1.08 electrons, and the two across it 0.79 each on average. These counts move charge from anions to cations, so they compare only between sites with like neighbours, and to about 0.03 electron. In our tests such counts followed large changes of a gradient, but not always those of about 10%. In a few test crystals an s electron was worth about +3.6 mm/s of shift, and a p electron −0.4."]}, "run_times": {"this_property": ["r²SCAN single point with electric field gradients, 2 runs (10 atoms): 9 s (882 k-points) and 11 s (1,782 k-points) on 16 vCPUs (AMD EPYC).", "r²SCAN single point (10 atoms, 384 k-points): 17 s on 4 vCPUs (AMD EPYC).", "Together these used 6.5 vCPU-minutes."]}}